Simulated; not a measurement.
{"series": "Ions by the loss of O from MO2(NH2)2, in the gas", "what_changes": "the central atom, M", "about": "These values are gathered from the members' own records, and the series may have further members that aren't given here. A pair of members is compared in the methods that have both. The methods disagree on it if two put it in opposite orders, each by more than any stated margin, and it's otherwise too close to tell if one is within that margin. Signs are counted likewise. A percentage is null where the mean size is within the margin. Agreement between methods doesn't show that they're right.", "quantities": [{"quantity": "the threshold at 0 K of dissociative attachment, with the electron on what is lost, in eV", "methods_and_checks": ["A threshold is the least energy that an electron has to bring for the parts at rest, with no barrier or resonance calculated, and a negative one means that the step gives out energy. Single points in PySCF, in a triple-zeta basis with diffuse functions (quadruple zeta for CCSD(T)), on ωB97X-D3(BJ) structures, with a shared spin–orbit shift and, unless the value is vertical, zero-point energy. A member may never have been made. Each ion has the lowest form that any start reached. Other isomers weren't searched for, and may lie lower. Thresholds of attachment aren't checked against measurements."], "members": [{"member": "e⁻ + CrO2(NH2)2 → CrO(NH2)2 + O⁻", "note": "ωB97M-V is 1.06 eV from CCSD(T) for this value, so the main value is unsure. CCSD(T) is unsure, since its triples move it by 1.58 eV for this value. Its own record has more doubts.", "ωB97M-V": 2.79, "PBE0-D3(BJ)": 3.02, "r²SCAN-D4": 3.95, "B2GP-PLYP-D3(BJ)": 4.93, "CCSD(T)": 3.85}, {"member": "e⁻ + MoO2(NH2)2 → MoO(NH2)2 + O⁻", "note": "The methods disagree on the spin of MoO(NH2)2: the triplet is lower in PBE0-D3(BJ) and r²SCAN-D4, by up to 0.11 eV. The relaxed MoO(NH2)2 is taken as the singlet in every method.", "ωB97M-V": 4.98, "PBE0-D3(BJ)": 5.31, "r²SCAN-D4": 5.63, "B2GP-PLYP-D3(BJ)": 5.56, "CCSD(T)": 5.33}, {"member": "e⁻ + WO2(NH2)2 → WO(NH2)2 + O⁻", "ωB97M-V": 5.56, "PBE0-D3(BJ)": 5.8, "r²SCAN-D4": 6.02, "B2GP-PLYP-D3(BJ)": 5.95, "CCSD(T)": 5.76}], "agreement": {"margin": 0.05, "all methods": {"on_each_member's_sign": {"agree": 3, "disagree": 0}, "on_each_pair's_order": {"agree": 3, "disagree": 0}}, "PBE0-D3(BJ) against ωB97M-V": {"on_each_member's_sign": {"agree": 3, "disagree": 0}, "on_each_pair's_order": {"agree": 3, "disagree": 0}, "mean_difference": 0.267, "mean_absolute_difference_as_percent_of_the_mean_size": 6.0, "mean_absolute_difference_in_changes_between_members_as_percent_of_their_mean_size": 3.6}, "r²SCAN-D4 against ωB97M-V": {"on_each_member's_sign": {"agree": 3, "disagree": 0}, "on_each_pair's_order": {"agree": 3, "disagree": 0}, "mean_difference": 0.757, "mean_absolute_difference_as_percent_of_the_mean_size": 17.0, "mean_absolute_difference_in_changes_between_members_as_percent_of_their_mean_size": 25.3}, "B2GP-PLYP-D3(BJ) against ωB97M-V": {"on_each_member's_sign": {"agree": 3, "disagree": 0}, "on_each_pair's_order": {"agree": 3, "disagree": 0}, "mean_difference": 1.04, "mean_absolute_difference_as_percent_of_the_mean_size": 23.3, "mean_absolute_difference_in_changes_between_members_as_percent_of_their_mean_size": 63.2}, "CCSD(T) against ωB97M-V": {"on_each_member's_sign": {"agree": 3, "disagree": 0}, "on_each_pair's_order": {"agree": 3, "disagree": 0}, "mean_difference": 0.537, "mean_absolute_difference_as_percent_of_the_mean_size": 12.1, "mean_absolute_difference_in_changes_between_members_as_percent_of_their_mean_size": 31.0}}}, {"quantity": "the threshold at 0 K of dissociative ionisation, in eV", "methods_and_checks": ["A threshold is the least energy that an electron has to bring for the parts at rest, with no barrier or resonance calculated, and a negative one means that the step gives out energy. Single points in PySCF, in a triple-zeta basis with diffuse functions (quadruple zeta for CCSD(T)), on ωB97X-D3(BJ) structures, with a shared spin–orbit shift and, unless the value is vertical, zero-point energy. A member may never have been made. Each ion has the lowest form that any start reached. Other isomers weren't searched for, and may lie lower. The check that follows covers only the members that are marked as within it. On 16 measured thresholds of dissociative ionisation (of halomethanes, three hydrides and three carbonyls), ωB97M-V is off by a mean of 0.25 eV (2.1%), which passes the limit of 3% that was set beforehand, as do its trends."], "members": [{"member": "e⁻ + CrO2(NH2)2 → CrO(NH2)2⁺ + O + 2 e⁻", "note": "ωB97M-V is 0.77 eV from CCSD(T) for this value, so the main value is unsure. CCSD(T) is unsure, since its triples move it by 1.41 eV for this value. Its own record has more doubts.", "ωB97M-V": 12.46, "PBE0-D3(BJ)": 12.48, "r²SCAN-D4": 13.12, "B2GP-PLYP-D3(BJ)": 14.74, "CCSD(T)": 13.22}, {"member": "e⁻ + MoO2(NH2)2 → MoO(NH2)2⁺ + O + 2 e⁻", "ωB97M-V": 13.58, "PBE0-D3(BJ)": 13.54, "r²SCAN-D4": 13.83, "B2GP-PLYP-D3(BJ)": 13.84, "CCSD(T)": 13.74}, {"member": "e⁻ + WO2(NH2)2 → WO(NH2)2⁺ + O + 2 e⁻", "ωB97M-V": 14.2, "PBE0-D3(BJ)": 14.13, "r²SCAN-D4": 14.36, "B2GP-PLYP-D3(BJ)": 14.37, "CCSD(T)": 14.27}], "agreement": {"margin": 0.05, "all methods": {"on_each_member's_sign": {"agree": 3, "disagree": 0}, "on_each_pair's_order": {"agree": 1, "disagree": 2}}, "PBE0-D3(BJ) against ωB97M-V": {"on_each_member's_sign": {"agree": 3, "disagree": 0}, "on_each_pair's_order": {"agree": 3, "disagree": 0}, "mean_difference": -0.03, "mean_absolute_difference_as_percent_of_the_mean_size": 0.3, "mean_absolute_difference_in_changes_between_members_as_percent_of_their_mean_size": 5.2}, "r²SCAN-D4 against ωB97M-V": {"on_each_member's_sign": {"agree": 3, "disagree": 0}, "on_each_pair's_order": {"agree": 3, "disagree": 0}, "mean_difference": 0.357, "mean_absolute_difference_as_percent_of_the_mean_size": 2.7, "mean_absolute_difference_in_changes_between_members_as_percent_of_their_mean_size": 28.7}, "B2GP-PLYP-D3(BJ) against ωB97M-V": {"on_each_member's_sign": {"agree": 3, "disagree": 0}, "on_each_pair's_order": {"agree": 1, "disagree": 2}, "mean_difference": 0.903, "mean_absolute_difference_as_percent_of_the_mean_size": 6.7, "mean_absolute_difference_in_changes_between_members_as_percent_of_their_mean_size": 121.3}, "CCSD(T) against ωB97M-V": {"on_each_member's_sign": {"agree": 3, "disagree": 0}, "on_each_pair's_order": {"agree": 3, "disagree": 0}, "mean_difference": 0.33, "mean_absolute_difference_as_percent_of_the_mean_size": 2.5, "mean_absolute_difference_in_changes_between_members_as_percent_of_their_mean_size": 39.7}}}, {"quantity": "the threshold at 0 K of dissociative attachment, with the electron on what remains, in eV", "methods_and_checks": ["A threshold is the least energy that an electron has to bring for the parts at rest, with no barrier or resonance calculated, and a negative one means that the step gives out energy. Single points in PySCF, in a triple-zeta basis with diffuse functions (quadruple zeta for CCSD(T)), on ωB97X-D3(BJ) structures, with a shared spin–orbit shift and, unless the value is vertical, zero-point energy. A member may never have been made. Each ion has the lowest form that any start reached. Other isomers weren't searched for, and may lie lower. Thresholds of attachment aren't checked against measurements."], "members": [{"member": "e⁻ + CrO2(NH2)2 → CrO(NH2)2⁻ + O", "note": "ωB97M-V is 1.23 eV from CCSD(T) for this value, so the main value is unsure. CCSD(T) is unsure, since its triples move it by 2.20 eV for this value. Its own record has more doubts.", "ωB97M-V": 2.86, "PBE0-D3(BJ)": 3.12, "r²SCAN-D4": 4.43, "B2GP-PLYP-D3(BJ)": 5.29, "CCSD(T)": 4.09}, {"member": "e⁻ + MoO2(NH2)2 → MoO(NH2)2⁻ + O", "note": "CCSD(T) is unsure, since its triples move it by 0.65 eV for this value.", "ωB97M-V": 5.54, "PBE0-D3(BJ)": 5.77, "r²SCAN-D4": 6.24, "B2GP-PLYP-D3(BJ)": 6.07, "CCSD(T)": 5.78}, {"member": "e⁻ + WO2(NH2)2 → WO(NH2)2⁻ + O", "ωB97M-V": 6.51, "PBE0-D3(BJ)": 6.64, "r²SCAN-D4": 7.03, "B2GP-PLYP-D3(BJ)": 6.82, "CCSD(T)": 6.55}], "agreement": {"margin": 0.05, "all methods": {"on_each_member's_sign": {"agree": 3, "disagree": 0}, "on_each_pair's_order": {"agree": 3, "disagree": 0}}, "PBE0-D3(BJ) against ωB97M-V": {"on_each_member's_sign": {"agree": 3, "disagree": 0}, "on_each_pair's_order": {"agree": 3, "disagree": 0}, "mean_difference": 0.207, "mean_absolute_difference_as_percent_of_the_mean_size": 4.2, "mean_absolute_difference_in_changes_between_members_as_percent_of_their_mean_size": 3.6}, "r²SCAN-D4 against ωB97M-V": {"on_each_member's_sign": {"agree": 3, "disagree": 0}, "on_each_pair's_order": {"agree": 3, "disagree": 0}, "mean_difference": 0.93, "mean_absolute_difference_as_percent_of_the_mean_size": 18.7, "mean_absolute_difference_in_changes_between_members_as_percent_of_their_mean_size": 28.8}, "B2GP-PLYP-D3(BJ) against ωB97M-V": {"on_each_member's_sign": {"agree": 3, "disagree": 0}, "on_each_pair's_order": {"agree": 3, "disagree": 0}, "mean_difference": 1.09, "mean_absolute_difference_as_percent_of_the_mean_size": 21.9, "mean_absolute_difference_in_changes_between_members_as_percent_of_their_mean_size": 58.1}, "CCSD(T) against ωB97M-V": {"on_each_member's_sign": {"agree": 3, "disagree": 0}, "on_each_pair's_order": {"agree": 3, "disagree": 0}, "mean_difference": 0.503, "mean_absolute_difference_as_percent_of_the_mean_size": 10.1, "mean_absolute_difference_in_changes_between_members_as_percent_of_their_mean_size": 32.6}}}]}